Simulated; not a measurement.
{"formula": "Ti2ON2", "space_group": "P1", "property": "refractive index and optical absorption", "method": {"name": "r²SCAN by independent particles, moved to HSE06's gap, without excitons, local fields, phonons or spin–orbit coupling", "program": "dft", "known_error": "In our tests on 54 crystals with direct gaps over 1.2 eV, it missed the refractive index measured below the gap by 3% on average, while Abbe numbers were about a quarter too high, and absorption near the edge was often only half the measured."}, "notes": ["The onsets share the error of HSE06's gap. In our tests on 25 oxides of early transition metals to which it gave 2 to 4 eV, HSE06 missed the measured gap, mostly an edge of absorption, by 0.4 eV on average, and was usually too wide.", "The remaining notes are on the crystal's structure and ground state.", "The gap in r²SCAN is typically 20 to 30% too narrow, by our tests."], "caution": "Some of these results are doubtful; see the notes after them.", "values": {"refractive_index_at_long_wavelengths": 3.0, "electronic_permittivity": 9.01, "refractive_index_at_589_nm": 3.33, "refractive_index_at_589_nm_by_polarisation": {"at 42° from b": 3.28, "at 25° from a": 3.34, "at 36° from c": 3.38}, "birefringence_at_long_wavelengths": 0.065, "birefringence_at_589_nm": 0.102, "abbe_number": null, "onset_of_direct_absorption_at_1_per_μm_eV": 2.49, "onset_above_band_gap_eV": 0.47, "onset_of_direct_absorption_at_10_per_μm_eV": 2.96, "direct_absorption_at_589_nm_per_μm": 0.084, "efficiency_of_an_ideal_solar_cell_0.5_μm_thick_by_direct_absorption_percent": 12.1}, "structure": {"cell": {"a": 8.15, "b": 8.168, "c": 8.166, "alpha": 109.38, "beta": 109.48, "gamma": 109.44}, "sites": [["Ti", "1a", 0, 0, 0], ["Ti", "1a", 0.0007, 0.4942, 0.5009], ["Ti", "1a", 0.0442, 0.7429, 0.2782], ["Ti", "1a", 0.2116, 0.44, 0.2412], ["Ti", "1a", 0.2434, 0.7775, 0.0245], ["Ti", "1a", 0.2547, 0.282, 0.5289], ["Ti", "1a", 0.2902, 0.0234, 0.7282], ["Ti", "1a", 0.4684, 0.2388, 0.2024], ["Ti", "1a", 0.4883, 0.4701, 0.9682], ["Ti", "1a", 0.5037, 0.9868, 0.4914], ["Ti", "1a", 0.5325, 0.731, 0.7833], ["Ti", "1a", 0.6937, 0.9422, 0.2331], ["Ti", "1a", 0.7386, 0.1809, 0.9475], ["Ti", "1a", 0.7618, 0.7018, 0.4525], ["Ti", "1a", 0.7927, 0.5304, 0.7404], ["Ti", "1a", 0.9617, 0.2314, 0.7002], ["O", "1a", 0.222, 0.9709, 0.9354], ["O", "1a", 0.2762, 0.7117, 0.2553], ["O", "1a", 0.457, 0.499, 0.2232], ["O", "1a", 0.7204, 0.2591, 0.7153], ["O", "1a", 0.7675, 0.7596, 0.7145], ["O", "1a", 0.7732, 0.7155, 0.2162], ["O", "1a", 0.9566, 0.2118, 0.4366], ["O", "1a", 0.9573, 0.4524, 0.2135], ["N", "1a", 0.0043, 0.2195, 0.9472], ["N", "1a", 0.0369, 0.7604, 0.539], ["N", "1a", 0.0488, 0.5239, 0.7615], ["N", "1a", 0.2241, 0.2513, 0.76], ["N", "1a", 0.2349, 0.2108, 0.2589], ["N", "1a", 0.2603, 0.0199, 0.4726], ["N", "1a", 0.2727, 0.5326, 0.524], ["N", "1a", 0.4511, 0.7096, 0.9792], ["N", "1a", 0.493, 0.9385, 0.7122], ["N", "1a", 0.5068, 0.0332, 0.2595], ["N", "1a", 0.5407, 0.4745, 0.7538], ["N", "1a", 0.5501, 0.2606, 0.002], ["N", "1a", 0.724, 0.4397, 0.4486], ["N", "1a", 0.7359, 0.9461, 0.4985], ["N", "1a", 0.7756, 0.9968, 0.0413], ["N", "1a", 0.9898, 0.7487, 0.0283]], "relaxed_in": "r²SCAN", "starting_structure": "a calculated one from the Materials Project"}, "ground_state": {"method": "r²SCAN", "program": "dft", "energy_above_hull_meV_per_atom": 64, "magnetic_order": "none"}, "notes_on_the_results": {"notes": ["Every transition is moved up by 0.76 eV, which makes the least direct gap 2.02 eV, as in HSE06. That is also its band gap.", "The transition across r²SCAN's least direct gap, at Γ, is forbidden or nearly so: its Kane energy 2|p|²/m is under 0.01 eV. The first transition at that point whose mean Kane energy is 1 eV or more lies 0.97 eV higher.", "Direct absorption that is under 1 per μm, but can still matter in a thick piece, begins at the least direct gap of 2.02 eV.", "Some polarisation reaches 1 per μm at 2.40 eV, and at 2.72 eV all of them do, a spread of 0.32 eV. The first polarisation lies at 53° from a and the last at 44° from c, 81° apart.", "Up to 9 eV, the mean ε₂, smoothed by 0.1 eV, has peaks of 12 at 4.1 eV and 8.8 at 7.6 eV.", "Light of 589 nm lies above the direct gap, so the index there is the real part of a complex one, which we haven't tested and which can change fast with the wavelength. The mean index rises by 0.3424 from 656 to 486 nm, for an Abbe number of 6.8, which doesn't count, since the crystal absorbs at or near those wavelengths.", "Sunlight (AM1.5G) offers 14.0 mA/cm² above the band gap of 2.02 eV, of which a film 500 nm thick on a mirror, with no reflection at its front, absorbs 7.7. With only the radiative loss of a perfect absorber with that gap, a film's efficiency would be 12.1%."]}, "run_times": {"this_property": ["HSE06 single point with band energies (40 atoms, 48 k-points, bands at 4 k-points): 98 s on 32 vCPUs (Intel Xeon).", "r²SCAN single point with independent-particle optics (40 atoms, 48 k-points, 340 bands, k·p interpolation between the k-points): 2.4 min on 16 vCPUs (Intel Xeon).", "r²SCAN single point with independent-particle optics (40 atoms, 48 k-points, 1 k-point for the optics, 129 empty bands): 74 s on 16 vCPUs (Intel Xeon).", "Together these used 1.8 vCPU-hours."]}}